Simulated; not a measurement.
{"title": "Al in place of Ga, by its depth in GaAs(110), strained by −3.0% in its plane", "sort": "surface segregation", "process": "epitaxy on GaAs from the vapour, or its doping, pretreatment or contamination", "equation": "Al (deep) + Ga (shallow) → Al (shallow) + Ga (deep)", "surface": "GaAs(110), strained by −3.0% in its plane: unreconstructed, and the face of cleavage rather than the usual one of growth. It is clean.", "series": [{"series": "surface segregation, as the strain changes (dopant: Al; its sublattice: cation sites; crystal: GaAs; face: (110); cover: none)", "what_changes": "the strain", "here": "strained by −3.0% in its plane"}, {"series": "surface segregation, as the face changes (dopant: Al; its sublattice: cation sites; crystal: GaAs; cover: none; strain: strained by −3.0% in its plane)", "what_changes": "the face", "here": "(110)"}, {"series": "surface segregation, as the dopant changes (its sublattice: cation sites; crystal: GaAs; face: (110); cover: none; strain: strained by −3.0% in its plane)", "what_changes": "the dopant", "here": "Al"}], "method": {"slab": "The slab has 9 atomic layers, and was built, before its strain, at the bulk's r²SCAN+rVV10 lattice constants. Its lowest layer is held, as is the underside's ending of H. The top's reconstruction and cover were chosen, and weren't tested against others. The dopant was relaxed from the lattice's sites. No other form, such as an interstitial, was searched for. For this record DFT relaxed all but the 24 held atoms of the slab's 120 (AlGa₅₃As₅₄H₁₂), in a periodic cell of 11.62 by 10.96 Å at 90° (1.27 nm²) that is 30 Å high.", "dft": "Plane-wave PAW DFT in our DFT code, with a cutoff of 510 eV (around which the plane waves fade out), a 2×2 mesh of k-points shifted from Γ by 0.5 and 0.5 of a step, Gaussian smearing of 0.02 eV and a dipole correction. Structures were converged on r²SCAN+rVV10's own forces, to 0.03 eV/Å unless a doubt says otherwise, by our optimiser, in which a learned potential only chooses the next point. Each energy is then a single point with a search for lower electronic states, magnetic ones included. The values in HSE06-D3(BJ), rev-vdW-DF2, RPBE and ωB97M-V are such single points on r²SCAN+rVV10's structures, and not those methods' own minima or saddles. RPBE has no dispersion term, so can put a state that dispersion binds, as it does a large adsorbed molecule, far too high.", "search": "Each slab was relaxed by DFT from the built lattice, with no search for rebuilt forms, so a lower form may exist."}, "known_errors": ["This sort of step missed our check against measurements. Against 6 measured segregation enthalpies on Si(001) and Ge(001), r²SCAN+rVV10 was off by 0.29 eV on average (53% of their mean size), and too low in 4. On the same structures the error was 0.30 eV (53%) in HSE06-D3(BJ), 0.26 eV (47%) in rev-vdW-DF2, 0.28 eV (51%) in RPBE. Of 9 differences over 0.3 eV between those cases, r²SCAN+rVV10 had the right sign in 8, and was off by 0.39 eV (72%) on average. The references are all one laboratory's, from growth that may not have reached equilibrium, and no compound was checked.", "On our structures, mostly of non-metals, VASP's single points repeated 133 of r²SCAN+rVV10's barriers to 0.008 eV on average (1% of their mean size), and 159 reaction energies to 0.012 eV (1%). A finer k-mesh moved such values by under 0.01 eV on average (under 1%), and by 0.17 eV at most.", "Segregation energies can depend more on the k-mesh than that average, where the dopant gives a carrier. A dopant can also give its carrier to the surface's own states, and its energy then needn't have levelled off by the deep reference's layer.", "Energies are electronic ones, extrapolated to no smearing, with no zero-point, thermal or entropy terms and no spin–orbit coupling. They hold for this slab and coverage, and the slab's size wasn't varied for this case."], "values": [{"quantity": "segregation energy to the top atomic layer", "definition": "The neutral slab's energy with the Al atom there, less that with it in the sixth atomic layer, so it's negative where the shallower site is favoured. There is one Al atom to 127 Å² of the face, so neither state is the dilute bulk's.", "eV": {"r²SCAN+rVV10": 0.19, "HSE06-D3(BJ)": 0.21, "rev-vdW-DF2": 0.22, "RPBE": 0.25, "ωB97M-V": 0.21}, "agreement": "The slab's 4 methods with dispersion agree on the sign, and span 0.03 eV, or 16% of r²SCAN+rVV10's value. RPBE, without dispersion, has the same sign as r²SCAN+rVV10."}, {"quantity": "segregation energy to the second atomic layer", "definition": "As for the value before, at this site.", "eV": {"r²SCAN+rVV10": -0.02, "HSE06-D3(BJ)": -0.03, "rev-vdW-DF2": 0.0, "RPBE": -0.01, "ωB97M-V": -0.03}, "agreement": "The slab's 4 methods with dispersion span 0.03 eV."}, {"quantity": "segregation energy to the third atomic layer", "definition": "As for the value before, at this site.", "eV": {"r²SCAN+rVV10": 0.01, "HSE06-D3(BJ)": 0.0, "rev-vdW-DF2": 0.01, "RPBE": 0.01, "ωB97M-V": 0.01}, "agreement": "The slab's 4 methods with dispersion span 0.01 eV."}, {"quantity": "segregation energy to the fourth atomic layer", "definition": "As for the value before, at this site.", "eV": {"r²SCAN+rVV10": 0.0, "HSE06-D3(BJ)": 0.0, "rev-vdW-DF2": 0.0, "RPBE": 0.0, "ωB97M-V": 0.0}, "agreement": "The slab's 4 methods with dispersion span 0.00 eV."}], "states": {"about": "All of these are r²SCAN+rVV10's, unless a key names another method. An atom's number is its place in the cell, and a bonded neighbour is any atom within about 1.3 times the sum of the covalent radii, which at a saddle can be a mere contact. A slab's gap and edges are those of the whole thin slab at its k-points, surface states and underside included, so they aren't the material's own. Those points omit Γ, so they can overstate even the slab's gap, and serve only to compare states. The dipole is the whole cell's, and is positive where its positive end is on top.", "each": [{"state": "Al in the top atomic layer", "formula": "AlGa₅₃As₅₄H₁₂", "forms_relaxed_by_dft": 1, "bonded_neighbours_Å": {"Al8": "As5 2.39, As4 2.39, As20 2.41"}, "bader_charges_e": {"Al8": 1.97}, "gap_eV": {"r²SCAN+rVV10": 1.44, "HSE06-D3(BJ)": 1.81}, "band_edges_from_the_vacuum_eV": {"r²SCAN+rVV10": {"highest_filled": -5.17, "lowest_empty": -3.73}, "HSE06-D3(BJ)": {"highest_filled": -5.33, "lowest_empty": -3.52}}, "dipole_e_Å": -0.1, "positions_Å": "As4 1.93 3.79 23.85; As5 5.82 3.79 23.85; Al8 3.87 4.98 23.14; As20 3.87 6.74 21.50"}, {"state": "Al in the second atomic layer", "formula": "AlGa₅₃As₅₄H₁₂", "forms_relaxed_by_dft": 1, "bonded_neighbours_Å": {"Al16": "As13 2.41, As14 2.41, As4 2.46, As28 2.47"}, "bader_charges_e": {"Al16": 2.09}, "gap_eV": {"r²SCAN+rVV10": 1.41, "HSE06-D3(BJ)": 1.78}, "band_edges_from_the_vacuum_eV": {"r²SCAN+rVV10": {"highest_filled": -5.19, "lowest_empty": -3.78}, "HSE06-D3(BJ)": {"highest_filled": -5.35, "lowest_empty": -3.57}}, "dipole_e_Å": -0.11, "positions_Å": "As4 1.94 3.81 23.84; As13 0.00 1.26 21.49; As14 3.87 1.26 21.49; Al16 1.94 2.70 21.65; As28 1.94 3.97 19.53"}, {"state": "Al in the third atomic layer", "formula": "AlGa₅₃As₅₄H₁₂", "forms_relaxed_by_dft": 1, "bonded_neighbours_Å": {"Al32": "As28 2.41, As29 2.41, As44 2.42, As20 2.44"}, "bader_charges_e": {"Al32": 2.12}, "gap_eV": {"r²SCAN+rVV10": 1.43, "HSE06-D3(BJ)": 1.81}, "band_edges_from_the_vacuum_eV": {"r²SCAN+rVV10": {"highest_filled": -5.18, "lowest_empty": -3.75}, "HSE06-D3(BJ)": {"highest_filled": -5.34, "lowest_empty": -3.54}}, "dipole_e_Å": -0.11, "positions_Å": "As20 3.87 6.74 21.50; As28 1.94 3.98 19.53; As29 5.81 3.98 19.53; Al32 3.87 5.41 19.46; As44 3.87 6.73 17.43"}, {"state": "Al in the fourth atomic layer", "formula": "AlGa₅₃As₅₄H₁₂", "forms_relaxed_by_dft": 1, "bonded_neighbours_Å": {"Al40": "As38 2.40, As37 2.40, As28 2.44, As52 2.44"}, "bader_charges_e": {"Al40": 2.13}, "gap_eV": {"r²SCAN+rVV10": 1.45, "HSE06-D3(BJ)": 1.82}, "band_edges_from_the_vacuum_eV": {"r²SCAN+rVV10": {"highest_filled": -5.19, "lowest_empty": -3.74}, "HSE06-D3(BJ)": {"highest_filled": -5.35, "lowest_empty": -3.53}}, "dipole_e_Å": -0.11, "positions_Å": "As28 1.94 3.97 19.53; As37 0.00 1.26 17.44; As38 3.87 1.26 17.44; Al40 1.94 2.68 17.47; As52 1.94 3.99 15.42"}, {"state": "Al in the sixth atomic layer", "formula": "AlGa₅₃As₅₄H₁₂", "forms_relaxed_by_dft": 1, "bonded_neighbours_Å": {"Al64": "As61 2.40, As62 2.40, As52 2.44, As76 2.44"}, "bader_charges_e": {"Al64": 2.13}, "gap_eV": {"r²SCAN+rVV10": 1.45, "HSE06-D3(BJ)": 1.82}, "band_edges_from_the_vacuum_eV": {"r²SCAN+rVV10": {"highest_filled": -5.19, "lowest_empty": -3.74}, "HSE06-D3(BJ)": {"highest_filled": -5.35, "lowest_empty": -3.53}}, "dipole_e_Å": -0.11, "positions_Å": "As52 1.94 3.99 15.43; As61 0.00 1.26 13.39; As62 3.87 1.26 13.39; Al64 1.94 2.67 13.38; As76 1.94 3.99 11.33"}]}, "run_times": ["r²SCAN+rVV10 relaxation in our DFT code, with the learned potential PET-MAD choosing the steps, 5 runs (120 atoms): 204 to 521 s each on 16 vCPUs (AMD EPYC, Intel Xeon).", "r²SCAN+rVV10 single point in our DFT code, with a search for lower electronic states, 5 runs (120 atoms): 324 to 830 s each on 16 vCPUs (AMD EPYC, AMD EPYC 9755, Intel Xeon, Intel Xeon 6975P-C, Intel Xeon Platinum 8375C).", "rev-vdW-DF2 single point in our DFT code, with a search for lower electronic states, 5 runs (120 atoms): 159 to 495 s each on 16 vCPUs (AMD EPYC, Intel Xeon).", "RPBE single point in our DFT code, with a search for lower electronic states, 5 runs (120 atoms): 243 to 460 s each on 16 vCPUs (Intel Xeon).", "HSE06-D3(BJ) single point in our DFT code, with a search for lower electronic states, 5 runs (120 atoms): 34 to 40 s each on one H100.", "ωB97M-V single point in our DFT code, with a search for lower electronic states, 5 runs (120 atoms): 85 to 94 s each on one H100."]}